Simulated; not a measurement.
{"formula": "Ba5V2O4S8", "space_group": "Cmce", "property": "relaxed structure and formation energy", "method": {"name": "r²SCAN", "program": "dft", "known_error": "On compounds other than oxides and halides in our tests, it missed measured formation enthalpies by 0.06 eV per atom and volumes by 1.6% on average. Its competing phases and elements may have used any of our builds. Put on one zero, their energies agreed within 0.13 meV per atom in nine of ten, but about one magnetic run in fifty ended in another state."}, "notes": ["A learned potential took the relaxation's first steps, and DFT finished it. No distortion of lower symmetry was looked for, except any that an order of spins or orbitals brings, so the crystal may be unstable against one.", "The hull is built from a list of measured and predicted phases of these elements, in the same method. Most of those were relaxed by a learned potential and then loosely by DFT, which in a few left the potential's cell as it was.", "In our tests the cohesive energies of 22 transition metals missed by 0.4 eV per atom on average, and a compound carries its elements' errors in proportion.", "A label such as Ba1 counts that element's sites, in the structure's order.", "The formation energy is relative to bcc Ba, bcc V, O₂ molecules and orthorhombic S₈.", "Our list of phases has no other structure of this formula, so none was compared.", "The gap in r²SCAN is typically 20 to 30% too narrow, by our tests."], "structure": {"cell": {"a": 9.867, "b": 18.455, "c": 10.089}, "sites": [["Ba", "4a", 0, 0, 0], ["Ba", "8e", 0.25, 0.195, 0.25], ["Ba", "8f", 0, 0.108, 0.5861], ["V", "8f", 0, 0.2148, 0.974], ["O", "8f", 0, 0.2072, 0.3907], ["O", "8f", 0, 0.2407, 0.1326], ["S", "16g", 0.1073, 0.0392, 0.3007], ["S", "16g", 0.1796, 0.1506, 0.9291]], "relaxed_in": "r²SCAN", "before_relaxation": {"source": "a calculated one from the Open Quantum Materials Database", "space_group": "Cmce", "cell": {"a": 9.851, "b": 18.505, "c": 10.106}, "sites": [["Ba", "4a", 0, 0, 0], ["Ba", "8e", 0.25, 0.1936, 0.25], ["Ba", "8f", 0, 0.1083, 0.5891], ["V", "8f", 0, 0.2139, 0.9728], ["O", "8f", 0, 0.2058, 0.391], ["O", "8f", 0, 0.2392, 0.1347], ["S", "16g", 0.1081, 0.0387, 0.3011], ["S", "16g", 0.1804, 0.1494, 0.9261]]}}, "values": {"formation_energy_eV_per_atom": -2.225, "energy_above_hull_meV_per_atom": 0, "cohesive_energy_eV_per_atom": 5.09, "band_gap_eV": 1.39, "gap_is_direct": true, "least_direct_gap_eV": 1.39, "density_g_per_cm3": 4.01, "volume_Å3_per_atom": 24.17, "magnetic_order": "none", "dimensions_of_bonding": 3, "is_polar": false, "nearest_neighbours_Å": {"V–O": 1.67, "S–S": 2.12, "V–S": 2.18, "Ba–O": 2.69, "Ba–S": 3.13}, "neighbours": {"Ba1": "8 S (4 at 3.29 and 4 at 3.37 Å)", "Ba2": "4 O (2 at 2.85 and 2 at 2.86 Å) and 6 S (2 at 3.24, 2 at 3.41 and 2 at 3.44 Å)", "Ba3": "2 O at 2.69 and 2.83 Å (57° apart) and 6 S (2 at 3.13, 2 at 3.26 and 2 at 3.32 Å) [2 more S at 3.97 Å]", "V": "2 O at 1.67 Å (104° apart) and 2 S at 2.18 Å [VO₂S₂ tetrahedron, angles 104 to 111°]", "O1 and O2": "1 V at 1.67 Å and 3 Ba at 2.69 to 2.86 Å", "S1": "1 S at 2.12 Å and 4 Ba at 3.13 to 3.32 Å", "S2": "1 V at 2.18 Å and 4 Ba at 3.26 to 3.44 Å"}, "shortest_distances_of_other_pairs_Å": {"Ba–V": 3.46}, "lowest_mixture_of_other_formulas": [{"formula": "Ba3V2O8", "space_group": "R-3m", "share_of_atoms": 0.342, "formation_energy_eV_per_atom": -3.145, "structure_is_from": "the Materials Project"}, {"formula": "Ba3V2S8", "space_group": "R-3m", "share_of_atoms": 0.342, "formation_energy_eV_per_atom": -1.705, "structure_is_from": "OQMD"}, {"formula": "BaS2", "space_group": "C2/c", "share_of_atoms": 0.316, "formation_energy_eV_per_atom": -1.672, "structure_is_from": "the Materials Project"}], "energy_above_that_mixture_meV_per_atom": -37}, "notes_on_the_results": {"notes": ["Through its 8 S, Ba1 shares edges with 8 Ba and 2 V, and corners with 8 Ba. Through its 4 O and 6 S, Ba2 shares faces with 2 Ba, edges with 8 Ba and 4 V, and corners with 4 Ba. Through its 2 O and 6 S, Ba3 shares faces with 3 Ba, edges with 4 Ba and 1 V, and corners with 4 Ba and 2 V. Through its 2 O and 2 S, V shares edges with 6 Ba, and corners with 2 Ba.", "No moments survive from a start with parallel spins.", "The band gap is direct, at the zone-boundary point k = (0, 1, 0). The valence bands are as high at Γ, to within 0.01 eV. Here k is in the reciprocal axes of the conventional cell."]}, "run_times": {"relaxation_and_ground_state": ["The learned potential PET-OMat, first guess at the structure, which DFT may not use (38 atoms): 13 s on 4 vCPUs (AMD EPYC).", "r²SCAN single point, 2 runs (38 atoms): 15 s (48 k-points) and 20 s (3×3×3 k-mesh, spin-polarised) on 16 vCPUs (AMD EPYC).", "r²SCAN relaxation (38 atoms, 3×3×3 k-mesh, 6 steps): 19 s on 16 vCPUs (AMD EPYC).", "r²SCAN single point with band energies, 2 runs (38 atoms, 3×3×3 k-mesh): 20 s (bands at 39 k-points) and 21 s (bands at 27 k-points) on 16 vCPUs (AMD EPYC).", "Together these used 26 vCPU-minutes."]}}